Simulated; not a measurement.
{"formula": "ZrTi6Sn4", "space_group": "R-3m", "property": "magnetic ground state among collinear orders", "method": {"name": "r²SCAN", "program": "dft", "known_error": "On metals with no moment on V to Ni or in an f shell in our tests, it told rightly whether a magnet has a net moment or is an antiferromagnet in 4 of 7, gave moments to 7 of 18 that have no magnetic order, and made weak magnets' moments several times too large. Its competing phases and elements may have used any of our builds. Put on one zero, their energies agreed within 0.13 meV per atom in nine of ten, but about one magnetic run in fifty ended in another state."}, "notes": ["The moments are spins alone, and a site's is that within a sphere whose radius is about 0.4 of its atom's shortest bond.", "A label such as Sn2 counts that element's sites, in the structure's order.", "The values with spin–orbit coupling rest on a further run, with no atom moved and the spins started along c. All the others leave it out.", "r²SCAN can give a metal moments that are too large, or that the real one lacks, and can choose the wrong order."], "caution": "Some of these results are doubtful; see the notes after them.", "structure": {"cell": {"a": 5.737, "c": 22.578}, "sites": [["Zr", "3a", 0, 0, 0], ["Ti", "18h", 0.1621, 0.8379, 0.4391], ["Sn", "6c", 0, 0, 0.1261], ["Sn", "6c", 0, 0, 0.332]], "relaxed_in": "r²SCAN", "starting_structure": "a calculated one from the Open Quantum Materials Database"}, "values": {"magnetic_order": "antiferromagnetic", "kind_of_order_is_decided_in_this_method": true, "net_moment_μB_per_formula_unit": 0.0, "site_moments_μB": {"Zr": [0.12, -0.12], "Ti": [0.72, -0.72], "Sn2": [0.03, -0.03]}, "with_spin_orbit": {"sizes_of_spin_moments_μB": {"Ti": 0.7}}, "without_it_on_the_same_k_points": {"sizes_of_spin_moments_μB": {"Ti": 0.7}}, "list_of_orders": [{"order": "the ground state's order (spins opposed in none of the Ti–Ti pairs at 2.78 Å, none at 2.94 Å, all at 3.23 Å and none at 4.76 Å)", "energy_meV_per_magnetic_atom": -2.4}, {"order": "spins opposed in none of the Ti–Ti pairs at 2.78 Å, none at 2.94 Å, all at 3.23 Å and all at 4.76 Å", "energy_meV_per_magnetic_atom": -1.0}, {"order": "parallel spins", "energy_meV_per_magnetic_atom": 0}, {"order": "spins opposed in none of the Ti–Ti pairs at 2.78 Å, 2/3 at 2.94 Å, all at 3.23 Å and 1/3 at 4.76 Å", "energy_meV_per_magnetic_atom": 0.5}]}, "ground_state": {"method": "r²SCAN", "program": "dft", "energy_above_hull_meV_per_atom": 0}, "notes_on_the_results": {"notes": ["By their coarse meshes of k-points, the list's energies can be several meV off.", "Spins are parallel out to 2.95 Å, and opposed in all of the Ti–Ti pairs at 3.19 Å and in all at 4.23 Å. The spins form (001) layers 2.8 to 4.8 Å apart, two up and two down.", "This is the lowest state found from 14 collinear starts. The list's distances and energies, per Ti, are from rougher runs with fewer k-points, on the structure relaxed from parallel spins. With the two compared states relaxed and with the full k-points, this state lies 4.5 meV per Ti below parallel spins. The list leaves out further states, from +5.0 up."]}}